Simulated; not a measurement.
{"formula": "CaCrF5", "space_group": "P2_12_12_1", "property": "magnetic ground state among collinear orders", "method": {"name": "r²SCAN+U (U = 1 eV on Cr)", "program": "dft", "known_error": "On oxides and halides with a U in our tests, it told rightly whether a magnet has a net moment or is an antiferromagnet in 158 of 184, missed measured ordered moments by 0.3 μB on average, and gave an order to 10 of 11 that really have none. Its competing phases and elements may have used any of our builds. Put on one zero, their energies agreed within 0.13 meV per atom in nine of ten, but about one magnetic run in fifty ended in another state."}, "notes": ["The moments are spins alone, and a site's is that within a sphere whose radius is about 0.4 of its atom's shortest bond.", "In our tests on five chlorides and bromides, the gap in r²SCAN with a U was up to 1.5 eV too narrow. We have tested no fluoride, whose gap may be several eV too narrow."], "caution": "Some of these results are doubtful; see the notes after them.", "values": {"magnetic_order": "ferromagnetic", "kind_of_order_is_decided_in_this_method": false, "net_moment_μB_per_formula_unit": 3.0, "magnetisation_T": 0.39, "site_moments_μB": {"Cr": 2.37}, "list_of_orders": [{"order": "parallel spins", "energy_meV_per_magnetic_atom": 0}, {"order": "spins opposed in none of the Cr–Cr pairs at 3.61 Å, none at 4.83 Å and all at 5.36 Å", "energy_meV_per_magnetic_atom": 0.1}, {"order": "spins opposed in none of the Cr–Cr pairs at 3.61 Å, none at 4.83 Å and half at 5.36 Å", "energy_meV_per_magnetic_atom": 0.1}, {"order": "spins opposed in half of the Cr–Cr pairs at 3.61 Å, all at 4.83 Å and all at 5.36 Å", "energy_meV_per_magnetic_atom": 0.2}, {"order": "spins opposed in all of the Cr–Cr pairs at 3.61 Å, none at 4.83 Å and none at 5.36 Å", "energy_meV_per_magnetic_atom": 0.4}]}, "structure": {"cell": {"a": 4.831, "b": 5.404, "c": 13.719}, "sites": [["Ca", "4a", 0.2425, 0.147, 0.3332], ["Cr", "4a", 0.1767, 0.8232, 0.5932], ["F", "4a", 0.0226, 0.6119, 0.9316], ["F", "4a", 0.0369, 0.2477, 0.7934], ["F", "4a", 0.07, 1.0038, 0.1761], ["F", "4a", 0.1064, 0.1245, 0.9749], ["F", "4a", 0.142, 0.4747, 0.1217]], "relaxed_in": "r²SCAN+U (U = 1 eV on Cr)", "starting_structure": "a guess, made by putting other elements into another crystal's structure, and relaxing or resizing it with learned potentials"}, "ground_state": {"method": "r²SCAN+U", "program": "dft", "energy_above_hull_meV_per_atom": 25}, "notes_on_the_results": {"notes": ["By their coarse meshes of k-points, the list's energies can be several meV off.", "The lowest orders that were compared lie within 1 meV per magnetic atom of each other, so in this method the crystal would order only below about 10 K, if at all, unless other pairs of spins couple more strongly.", "Another structure of this formula, a measured one (COD 1525475) in space group C2/c, lies 18 meV per atom below the crystal.", "The magnetic order is undecided, since the lowest states are too close to rank with confidence. One of them has opposed spins and no net moment, and the values are for another.", "This is the lowest state found from 15 collinear starts. The list's distances and energies, per Cr, are from rougher runs with fewer k-points, on the structure relaxed from parallel spins. With the full k-points, and relaxed only where that promised a gain, the best other state lies 0.1 meV per Cr higher. In the rougher runs, an opposed order at +0.4 meV per Cr has a gap in r²SCAN+U that is 0.36 eV wider than parallel spins'. The list leaves out further states, from +0.2 up."]}}